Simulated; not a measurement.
{"formula": "Zr2MnPt3Si4", "space_group": "P-4m2", "property": "magnetocrystalline anisotropy and orbital moments", "method": {"name": "r²SCAN with spin–orbit coupling, in the projected form, by second variation, summed by tetrahedra", "program": "dft", "known_error": "On 20 ferromagnetic metals in our tests, given their measured structures and orders, it had the measured easy direction for 16 and the anisotropy constant within a factor of two for 10, but another order can reverse its sign. r²SCAN has no unique form for spins that can tilt. On 60 random magnets with small cells, in the DFT code but with smearing, older PAW data and coarser k-meshes, the spin–orbit part in its multicollinear form, which we trust less, differed from the projected form's by a median of 21%, and had the other sign for 6. In the projected form, second variation came within 10% of self-consistent runs for 56 of the 58 of those that had both."}, "notes": ["In the calculated order, spins are opposed in half of the Mn–Mn pairs at 3.83 Å and in all at 5.42 Å. The real crystal's pattern can be another.", "The anisotropy is for 0 K, and includes the dipolar energy. We haven't tested the orbital moments against measurements.", "The remaining notes are on the crystal's structure and ground state.", "r²SCAN can give a metal moments that are too large, or that the real one lacks, and can choose the wrong order."], "caution": "Some of these results are doubtful; see the notes after them.", "values": {"anisotropy_constant_MJ_per_m3": 0.3, "anisotropy_energy_meV_per_magnetic_atom": 0.3, "easy_axis": "a", "hard_axis": "b", "direction_is_clear_of_the_k_point_error": true, "orbital_moments_μB": {"spins along a": {"Zr": -0.004, "Mn": 0.056}, "spins along c": {"Zr": -0.004, "Mn": 0.026}}}, "structure": {"cell": {"a": 3.832, "c": 10.807}, "sites": [["Zr", "2g", 0, 0.5, 0.2244], ["Mn", "1a", 0, 0, 0], ["Pt", "1b", 0.5, 0.5, 0], ["Pt", "2g", 0, 0.5, 0.6376], ["Si", "1c", 0.5, 0.5, 0.5], ["Si", "1d", 0, 0, 0.5], ["Si", "2g", 0, 0.5, 0.8563]], "relaxed_in": "r²SCAN", "starting_structure": "a calculated one from the Alexandria database"}, "ground_state": {"method": "r²SCAN", "program": "dft", "energy_above_hull_meV_per_atom": 32, "magnetic_order": "antiferromagnetic"}, "notes_on_the_results": {"notes": ["Spin–orbit coupling is added to the collinear state by second variation. In r²SCAN the spin moments within atomic spheres are Zr ±0.11 and 0.00; Mn ±3.02 μB.", "The easiest direction is a. Spins along c cost 0.299 meV per magnetic atom more, and along b, the hardest, 1.302. The barrier between the first two is K = 0.302 MJ/m³, to within about 0.073 from the k-points and how they are summed. The order has less symmetry than the crystal, and this is for the domain whose spins are reversed by the shortest step along b and kept by that along a.", "In meV per magnetic atom, the energy along c less that along a is made of +0.134 from spin–orbit coupling in second variation with smearing, +0.145 from removing the smearing and +0.020 from the dipolar fields between the atoms (without a sample's shape). Half the change in each element's spin–orbit energy is Zr +0.514, Mn −0.100, Pt −0.261, Si +0.036. That splits what two elements cause together equally between them, and would add up to the first part if second order were exact. The shares leave out what removing the smearing adds, so they are at best a rough guide to which element causes the anisotropy.", "Orbital moments are means over a site's atoms, projected on orthogonalised (Löwdin) atomic orbitals, in second variation, and positive where parallel to the atom's spin.", "The elements' parts nearly cancel, so second variation may be far off a self-consistent result.", "The dipolar part is summed over the spin density of the run without spin–orbit coupling. It leaves out each atom's field on itself, taking an atom to be all the points that lie nearest to it. With touching spheres as the atoms, it would be +0.022 meV per magnetic atom, in place of +0.020.", "In its projected form, r²SCAN sees the spin density only along the direction that is being tested, so a tilt of the spins away from that direction has no exchange field.", "The finest k-mesh has 4,050 points. The directions' energies are summed on it by tetrahedra, which have no smearing but converge more slowly with the k-mesh. The density, the spin and orbital moments and the elements' shares have a Gaussian smearing of 0.1 eV. The PAW data and the cutoff, of 627 eV, are the defaults of the DFT code.", "The remaining notes are on the crystal's structure and ground state.", "In its magnetic order, a distortion shifts atoms by up to 0.02 Å, which is averaged out in the structure that is given."]}, "run_times": {"this_property": ["r²SCAN single point (20 atoms, 150 k-points, spin-polarised): 71 s on 8 vCPUs (Intel Xeon).", "NumPy and SciPy, dipolar sum over the spin density: 14 s on 8 vCPUs (Intel Xeon).", "r²SCAN single point with force-theorem magnetic anisotropy, continued from the converged state, 2 runs (20 atoms, 150 k-points, spin-polarised): 14 min (1,200-point k-mesh for the non-self-consistent bands) and 29 min (4,050-point k-mesh for the non-self-consistent bands) on 8 vCPUs (Intel Xeon).", "Together these used 5.9 vCPU-hours."]}}